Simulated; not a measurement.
{"material": "AlN with Mg on 37.5% of the cation sites and Mo on 12.5% of the cation sites, stress-free", "series": ["AlN with 3n Mg on cation sites and n Mo on cation sites, in a cell of 48 formula units, stress-free: the number n changes"], "method": "Plane-wave PAW DFT in our DFT code, with static nuclei, in a neutral periodic cell of 48 formula units, Al24Mg18Mo6N48. Structures were searched with the learned potential PET-MAD, which also proposed the steps, and relaxed on r²SCAN+rVV10's forces at the k-point (¼, ¼, ¼). Values in r²SCAN, PBEsol and LDA are each relaxed again in that functional, on its own lattice, and HSE06's are single points on the r²SCAN+rVV10 structures. Energies, gaps and charges are taken on four k-points that include Γ, after a search for lower electronic states, which also tries spin in the main method, and in the others if the gap is narrow. A gap is between the last filled and the first empty level there, a defect's included. The smooth cutoff is centred at 570 eV, or 510 eV in HSE06. The cell's size and c/a are free, and it keeps its hexagonal shape. The cations are in one fixed quasi-random arrangement. Coordinations are Hoppe's effective ones, with their weighted bond lengths. The dopants' and vacancies' sites aren't searched again in the reversed state, so it can differ in energy. Uniform reversal is a climbing elastic band on which the columns of atoms along c are held in step. The atoms are otherwise free. A barrier is its top over the starting state. That top wasn't tested for a second unstable direction, so a lower way may lie beside it. The polarisation is half the charge that a reversal moves along c, by Berry phases. Those phases, and the images' and the reversed state's energies, are at (¼, ¼, ¼). The steepest slope is the field along c at which the band's own path would run downhill throughout. Nothing is relaxed in a field, so it only estimates the intrinsic coercive field. Real films switch by nuclei and moving walls, at lower fields. The free path holds no atoms, and its barrier depends on the cell's size. It was searched with PET-MAD, on which its way between the saddles rests. The other methods have only the saddle that is highest in the main one.", "known_errors": ["The checks against measurements give mean differences, for r²SCAN+rVV10 unless another method is named. Our marks were set beforehand. A value's is in brackets, and changes between compositions or stresses have to be within 50% of their size, with 80% going the right way.", "The polarisation, against the remanent one of AlScN, AlBN, AlYN, AlGdN, GaScN and ZnMgO films: 7% off on 15 values (mark 10%); the changes are 37% off; 6 of 6 go the right way. This met our marks.", "The steepest slope of a uniform reversal's energy against its polarisation, in stress-free cells, against alloy films' coercive fields: 4.0 times as large on 9 values (mark 50%). This missed our marks. In clamped AlScN it's 6 times. Films switch by nuclei and moving walls.", "That slope's relative changes, against those of coercive fields: the changes are 39% off; 12 of 14 go the right way. This met our marks.", "Barriers have no measured values. Other dopants weren't checked, nor the effects of vacancies.", "VASP's r²SCAN+rVV10 differs by 1% on 6 barriers (of 228 meV per formula unit on average).", "In undoped crystals, on 24 barriers (of 409 meV per formula unit on average), the differences from the RPA are 3% for r²SCAN+rVV10, 4% for r²SCAN, 8% for PBEsol, 4% for LDA and 2% for HSE06.", "The free path is searched twice, the second time harder, and the lower sound one is kept. ", "Our DFT code warns that the Berry phases' mesh is coarse, but 2×2×4 k-points changed 7 polarisations by 0.2% at most.", "Another quasi-random arrangement of the dopants changed 12 uniform barriers by 4% on average, and 19 meV per formula unit at most."], "doubts": ["Some of these results are doubtful; see the notes after them."], "starting_state": {"r²SCAN+rVV10": {"a_A": 3.265, "c_A": 5.0, "c_over_a": 1.532, "mean_u": 0.4, "least_and_most_buckling_of_a_column_A": [0.11, 0.68], "volume_per_cation_site_A3": 23.08, "by_element": {"Al": {"coordination": 3.8, "bond_A": 1.888, "bader_charge_e": 2.49}, "Mg": {"coordination": 3.8, "bond_A": 2.062, "bader_charge_e": 1.69}, "Mo": {"coordination": 3.8, "bond_A": 1.872, "bader_charge_e": 2.23}, "N": {"coordination": 3.6, "bond_A": 1.929, "bader_charge_e": -2.16}}}, "gap_eV": {"r²SCAN+rVV10": 0.0, "HSE06": 0.4}}, "uniform_reversal": {"by the layered hexagonal structure": {"motion": "Each buckled layer flattens, and buckles the other way.", "barrier_meV_per_formula_unit": {"r²SCAN+rVV10": 35.4, "r²SCAN": 42.8, "HSE06": 45.3}, "no_polarisation": {"r²SCAN+rVV10": "The gap falls under 0.15 eV on this route.", "r²SCAN": "The gap falls under 0.15 eV on this route.", "PBEsol": "The gap falls under 0.15 eV on this route."}, "reversed_state's_energy_meV_per_formula_unit": {"r²SCAN+rVV10": 22.6, "r²SCAN": 22.8, "PBEsol": 23.3}, "r²SCAN+rVV10": {"images": {"energy_meV_per_formula_unit": [0.0, 4.4, 16.8, 24.2, 23.2, 16.6, 17.3, 29.4, 35.6, 31.6, 27.4, 26.4, 22.6], "largest_force_left_eV_per_A": 0.07}}, "top": {"r²SCAN+rVV10": {"a_A": 3.329, "c_A": 4.657, "c_over_a": 1.399, "mean_u": 0.5685, "least_and_most_buckling_of_a_column_A": [-0.42, -0.09], "volume_per_cation_site_A3": 22.35, "by_element": {"Al": {"coordination": 3.9, "bond_A": 1.903, "bader_charge_e": 2.5}, "Mg": {"coordination": 4.0, "bond_A": 2.058, "bader_charge_e": 1.7}, "Mo": {"coordination": 3.9, "bond_A": 1.911, "bader_charge_e": 2.2}, "N": {"coordination": 3.8, "bond_A": 1.946, "bader_charge_e": -2.16}}, "moment_muB": 2.0}, "gap_eV": {"r²SCAN+rVV10": 0.1, "HSE06": 0.43}}}}, "lowest_free_path_found": {"search": "PET-MAD relaxed 10 paths, towards 1 reversed state. The one that was kept, by its r²SCAN+rVV10 top, began as the route by the layered hexagonal structure, taken as a moving front. It has 4 high summits in PET-MAD, of which r²SCAN+rVV10 refined 1.", "barrier_meV_per_formula_unit": {"r²SCAN+rVV10": 28.0, "r²SCAN": 34.3, "HSE06": 36.9}, "r²SCAN+rVV10": {"barrier_eV_per_cell": 1.34, "barrier_over_the_lowest_uniform_one": 0.79, "columns_at_the_top": {"under a fifth of the way": 0, "on their way": 8, "over four fifths of the way": 16}}, "top": {"r²SCAN+rVV10": {"a_A": 3.327, "c_A": 4.677, "c_over_a": 1.406, "mean_u": 0.5669, "least_and_most_buckling_of_a_column_A": [-0.46, 0.01], "volume_per_cation_site_A3": 22.42, "by_element": {"Al": {"coordination": 3.9, "bond_A": 1.901, "bader_charge_e": 2.5}, "Mg": {"coordination": 4.0, "bond_A": 2.066, "bader_charge_e": 1.7}, "Mo": {"coordination": 3.9, "bond_A": 1.906, "bader_charge_e": 2.2}, "N": {"coordination": 3.7, "bond_A": 1.943, "bader_charge_e": -2.16}}, "moment_muB": 2.0}, "gap_eV": {"r²SCAN+rVV10": 0.15, "HSE06": 0.53}}}, "changes": {"from": "AlN, stress-free", "the barrier to uniform reversal by the layered hexagonal structure, in meV per formula unit": {"r²SCAN+rVV10": -190.8, "r²SCAN": -192.0, "HSE06": -178.3, "methods_agree_on_the_sign": "yes among these, but there is no value in LDA"}, "the barrier on the lowest free path found, in meV per formula unit": {"r²SCAN+rVV10": -67.0, "r²SCAN": -57.1, "HSE06": -55.1, "methods_agree_on_the_sign": "yes among these, but there is no value in PBEsol and LDA"}}, "r²SCAN+rVV10_structure_at_the_top_by_the_layered_hexagonal_structure": {"cell_A": [[9.988, 0.0, 0.0], [0.0, 11.533, 0.0], [0.0, 0.0, 9.313]], "fractional_positions": {"Al": "0.0018 0.0072 0.9685; 0.1553 0.2444 0.9512; 0.9936 0.0019 0.4425; 0.1601 0.2467 0.4595; 0.9884 0.1658 0.7026; 0.1571 0.4120 0.6879; 0.0022 0.6727 0.1881; 0.9912 0.5018 0.4720; 0.9892 0.6583 0.7181; 0.3367 0.1726 0.1874; 0.5084 0.4110 0.1973; 0.5040 0.2475 0.4428; 0.5052 0.9236 0.2182; 0.5130 0.9154 0.6885; 0.8369 0.2512 0.9620; 0.6757 0.9976 0.4432; 0.8358 0.2555 0.4414; 0.6769 0.1636 0.6902; 0.8345 0.4102 0.7101; 0.6727 0.5024 0.9636; 0.8395 0.9109 0.2157; 0.6734 0.5001 0.4502; 0.8363 0.7447 0.4453; 0.6622 0.6732 0.6975", "Mg": "0.9975 0.1650 0.2069; 0.9903 0.4949 0.9451; 0.1621 0.7540 0.9817; 0.1708 0.9208 0.1962; 0.1556 0.7508 0.4507; 0.3376 0.0060 0.9821; 0.5091 0.2464 0.9701; 0.3372 0.0070 0.4480; 0.5036 0.7527 0.9666; 0.3312 0.6722 0.2424; 0.3374 0.4945 0.4496; 0.5054 0.7528 0.4516; 0.3355 0.6742 0.6940; 0.6731 0.1664 0.2235; 0.8288 0.4200 0.1981; 0.8327 0.7462 0.9736; 0.6646 0.6686 0.2128; 0.8294 0.9052 0.7062", "Mo": "0.1623 0.4161 0.2147; 0.1538 0.9179 0.7247; 0.3347 0.1679 0.7255; 0.5014 0.4157 0.7249; 0.3296 0.4969 0.9809; 0.6749 0.0046 0.9639", "N": "0.9945 0.9955 0.2421; 0.1790 0.2523 0.2490; 0.9974 0.1657 0.4983; 0.1543 0.4078 0.4829; 0.9969 0.0049 0.7519; 0.1592 0.2480 0.7375; 0.9982 0.1688 0.9806; 0.1577 0.4013 0.0020; 0.0135 0.5069 0.2563; 0.1563 0.7504 0.2246; 0.9856 0.6609 0.5103; 0.1571 0.9359 0.5214; 0.0019 0.4905 0.7287; 0.1463 0.7604 0.7391; 0.0009 0.6584 0.9866; 0.1624 0.9295 0.9636; 0.3470 0.0163 0.2263; 0.4892 0.2556 0.2448; 0.3348 0.1868 0.5175; 0.5144 0.4031 0.5195; 0.3427 0.0076 0.7392; 0.5073 0.2431 0.7467; 0.3224 0.1827 0.9776; 0.5077 0.4210 0.9850; 0.3366 0.4832 0.2263; 0.4968 0.7658 0.2260; 0.3305 0.6629 0.4787; 0.5148 0.9307 0.4910; 0.3237 0.4737 0.7568; 0.5092 0.7617 0.7419; 0.3304 0.6472 0.9772; 0.5186 0.9308 0.9967; 0.6754 0.9901 0.2366; 0.8386 0.2562 0.2444; 0.6685 0.1667 0.4874; 0.8290 0.4144 0.5044; 0.6613 0.0091 0.7520; 0.8290 0.2463 0.7450; 0.6812 0.1619 0.9937; 0.8188 0.4091 0.9747; 0.6512 0.4938 0.2505; 0.8454 0.7501 0.2432; 0.6787 0.6583 0.4966; 0.8356 0.9142 0.4861; 0.6588 0.5019 0.7446; 0.8264 0.7309 0.7505; 0.6647 0.6562 0.9898; 0.8376 0.9268 0.9959"}}, "notes_on_the_results": {"doubts": ["In the wurtzite phase our DFT code warned of changed_order.", "In r²SCAN+rVV10 the wurtzite phase has almost no gap, for which these k-points are few.", "In LDA, the reversed state of the route by the layered hexagonal structure flattened into the non-polar layered structure. It ended with a mean buckling of 0.0 Å the reversed way, 24 columns flat, and its atoms 0.13 Å rms sideways from their sites.", "In images of the route by the layered hexagonal structure, our DFT code warned of changed_order and unconfirmed_state.", "The search for electronic states lowered the top of the route by the layered hexagonal structure by 0.22 eV a cell in r²SCAN+rVV10, 0.20 eV a cell in r²SCAN, 0.10 eV a cell in PBEsol and 0.54 eV a cell in HSE06. The lower energy is used, but the atoms weren't relaxed again in that state.", "In r²SCAN+rVV10 the top of the route by the layered hexagonal structure has almost no gap, for which these k-points are few.", "In the r²SCAN+rVV10 relaxation's own k-point and electronic state, the top of the route by the layered hexagonal structure lies at 39.5 meV per formula unit, and not 35.4.", "In PBEsol and LDA no saddle was found near the free path's top, so it has no value there.", "The free path's top lies at 2.35 eV a cell in PET-MAD and 1.55 in r²SCAN+rVV10, where an atom has moved 0.35 Å from the path. So the search is a poor guide here, and it wasn't tested that this saddle still joins the two states.", "The search for electronic states lowered the free path's top by 0.21 eV a cell in r²SCAN+rVV10, 0.18 eV a cell in r²SCAN and 0.48 eV a cell in HSE06. The lower energy is used, but the atoms weren't relaxed again in that state.", "In the r²SCAN+rVV10 relaxation's own k-point and electronic state, the free path's top lies at 32.3 meV per formula unit, and not 28.0."]}, "run_times": ["one route's r²SCAN+rVV10 relaxations and elastic bands in our DFT code, with starts and steps from PET-MAD (96 atoms): 1,998 s on 8 vCPUs (Intel Xeon).", "a search for paths with PET-MAD, and its r²SCAN+rVV10 saddles in our DFT code, 2 runs (96 atoms): 2,976 to 6,589 s each on 16 vCPUs (AMD EPYC).", "r²SCAN+rVV10 single points in our DFT code, with a search for lower electronic states and Bader charges (96 atoms): 4,281 s on 8 vCPUs (Intel Xeon).", "the phases, bands and saddle relaxed again in r²SCAN, in our DFT code, with steps from PET-MAD (96 atoms): 1,344 s on 8 vCPUs (Intel Xeon).", "r²SCAN single points in our DFT code, with a search for lower electronic states (96 atoms): 6,737 s on 8 vCPUs (Intel Xeon).", "the phases, bands and saddle relaxed again in PBEsol, in our DFT code, with steps from PET-MAD (96 atoms): 1,171 s on 8 vCPUs (Intel Xeon).", "PBEsol single points in our DFT code, with a search for lower electronic states (96 atoms): 928 s on 8 vCPUs (AMD EPYC).", "the phases, bands and saddle relaxed again in LDA, in our DFT code, with steps from PET-MAD (96 atoms): 685 s on 8 vCPUs (Intel Xeon).", "LDA single points in our DFT code, with a search for lower electronic states (96 atoms): 868 s on 8 vCPUs (AMD EPYC 9755).", "HSE06 single points in our DFT code, with a search for lower electronic states (96 atoms): 330 s on one H100.", "r²SCAN+rVV10 single points in our DFT code, with a search for lower electronic states and Berry phases (96 atoms): 6,850 s on 8 vCPUs (Intel Xeon).", "r²SCAN single points in our DFT code, with a search for lower electronic states and Berry phases (96 atoms): 7,091 s on 8 vCPUs (AMD EPYC 9755).", "PBEsol single points in our DFT code, with a search for lower electronic states and Berry phases (96 atoms): 3,316 s on 8 vCPUs (AMD EPYC 9755)."]}